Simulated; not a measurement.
{"material": "amorphous Ti₆₉Nb₂₀Si₆La₅ oxide", "nominal_atomic_percent": {"La": 1.63, "Nb": 6.5, "O": 67.48, "Si": 1.95, "Ti": 22.44}, "how_its_cells_were_made": "The learned potential PET-MAD-S 1.6 cooled 6 melts of about 99 atoms (starting temperature 2900 to 3200 K) at 64 to 70 K/ps, with its pressure corrected to DFT's, to 45% of their starting temperature, and then to 300 K in a few ps. VASP, in r²SCAN+rVV10 without spin, then relaxed each glass's atoms and volume at 0 K. Springs kept the hot anions from pairing. So fast a quench leaves more disorder than a real glass has, and the composition may really crystallise or unmix.", "cell": "Number 4 of 6. One cell's values scatter about the glass's.", "atoms_in_the_cell": {"La": 1, "Nb": 7, "O": 69, "Si": 2, "Ti": 23}, "structure": {"method": "A learned potential's quench, last relaxed in r²SCAN+rVV10 by our DFT code.", "cubic_cell_side_angstrom": 10.766, "positions_angstrom": {"La": [[3.93, 7.64, 10.18]], "Nb": [[3.3, 3.3, 4.27], [7.41, 9.9, 6.81], [9.89, 10.24, 3.81], [6.27, 5.69, 1.57], [2.84, 9.21, 3.76], [9.9, 4.74, 1.66], [1.31, 9.47, 8.32]], "O": [[8.66, 3.22, 0.95], [2.41, 4.2, 1.14], [3.06, 0.94, 0.33], [2.68, 0.24, 4.21], [1.17, 6.57, 5.44], [0.4, 8.11, 7.57], [0.76, 9.09, 4.22], [4.41, 6.21, 1.64], [0.39, 5.87, 2.5], [9.54, 5.26, 6.63], [10.75, 4.74, 0.05], [6.09, 6.48, 10.22], [3.81, 5.11, 9.53], [6.08, 4.16, 0.34], [5.01, 3.67, 7.56], [9.61, 8.65, 2.56], [7.54, 9.85, 1.57], [4.46, 6.43, 5.91], [6.7, 7.64, 2.13], [8.5, 0.93, 0.06], [6.37, 5.76, 7.89], [0.81, 5.69, 8.58], [7.97, 8.22, 7.37], [2.78, 4.94, 3.66], [8.58, 10.06, 5.23], [5.46, 10.73, 7.47], [0.44, 1.35, 10.68], [0.15, 0.16, 8.35], [5.34, 9.69, 0.25], [0.26, 0.05, 2.02], [0.02, 2.95, 2.19], [3.44, 9.84, 9.01], [6.6, 4.78, 3.0], [6.77, 2.11, 4.12], [4.83, 4.01, 5.0], [8.65, 6.05, 9.17], [6.0, 9.0, 5.84], [7.99, 8.47, 10.3], [2.87, 9.61, 1.83], [1.28, 9.32, 10.29], [3.62, 8.71, 5.44], [7.89, 10.47, 8.55], [3.38, 2.16, 5.96], [4.69, 8.36, 3.26], [9.81, 3.15, 8.67], [4.03, 1.77, 8.67], [1.86, 3.19, 9.24], [5.5, 0.03, 3.19], [5.48, 8.25, 8.33], [2.08, 6.54, 0.32], [6.12, 1.02, 9.84], [2.55, 4.76, 6.94], [1.35, 2.8, 4.56], [4.27, 2.33, 2.99], [0.17, 0.66, 4.86], [9.17, 2.36, 5.45], [9.42, 6.92, 4.46], [7.05, 1.52, 6.63], [9.38, 4.3, 3.78], [6.81, 6.4, 5.14], [2.87, 7.75, 7.92], [2.31, 10.35, 6.85], [2.19, 7.44, 3.09], [6.32, 1.81, 1.51], [8.46, 6.08, 1.34], [1.29, 2.14, 7.19], [7.31, 4.05, 5.83], [6.86, 3.17, 9.06], [9.19, 1.13, 3.06]], "Si": [[7.57, 2.5, 5.45], [5.74, 1.62, 2.99]], "Ti": [[4.37, 9.2, 7.27], [0.41, 7.2, 3.97], [5.78, 9.42, 2.04], [1.72, 6.51, 7.17], [5.35, 7.59, 4.88], [1.65, 10.55, 0.81], [7.38, 10.33, 10.33], [5.83, 1.92, 8.04], [0.39, 2.0, 8.85], [7.19, 2.55, 0.12], [1.94, 4.8, 10.34], [2.59, 5.88, 2.07], [10.35, 2.56, 4.08], [1.86, 0.98, 5.75], [8.59, 5.46, 5.07], [7.29, 7.2, 8.82], [8.36, 8.06, 1.39], [2.92, 3.18, 7.62], [5.69, 5.07, 6.2], [5.59, 4.76, 9.29], [9.95, 1.54, 1.24], [4.26, 0.42, 9.95], [9.88, 4.99, 8.38]]}}, "density": {"method": "The volume that VASP's r²SCAN+rVV10 gave after the learned potential's quench.", "known_error": "It was 4% from the measured density (root mean square) in 45 oxide glasses and dense films.", "g_per_cm3": 4.06}, "thermal_conductivity": {"method": "Calculated by the harmonic theory of Allen and Feldman, in r²SCAN+rVV10 without spin, by our plane-wave PAW DFT code. That relaxed the cell's atoms again at its volume, to 0.003 eV/Å, and found its force constants by perturbation theory, at 500 eV and Γ. They were interpolated to 4×4×4 wavevectors, with the long-ranged forces of the Born charges. A mode's diffusivity sums its couplings to the others by the heat flux, and we gave that sum's delta function a Gaussian's standard deviation of 1.2 meV, which is four spacings of the lower half of the modes. The modes have Bose–Einstein statistics, and the structure is frozen at every temperature. Anharmonicity, the long free paths of sound waves, any electrons' heat and a film's interfaces are left out.", "known_error": "It usually reads low, and it failed its check on films. For about 55 bulk oxide glasses at room temperature, it gave a median 0.8 of the measured value, and 0.65 to 1.1 for eight in ten. About a quarter of those were measured as diffusivities, which we multiplied by our own heat capacities. For 19 oxide and nitride films the median was 0.8 too, but that range was 0.5 to 1.6, and it predicted the changes between one laboratory's films no better than assuming none. In–Zn and In–Ga–Zn oxides read 0.45 to 0.75, and no oxide of Hf or Zr could be checked. Other temperatures are nearly unchecked, and the cold values can be much lower still, as Si₃N₄'s was at 100 K.", "at_300_k_w_per_m_k": 1.04, "along_x_y_and_z_at_300_k_w_per_m_k": [0.913, 1.11, 1.09], "by_temperature_w_per_m_k": {"100 K": 0.469, "150 K": 0.686, "200 K": 0.843, "250 K": 0.955, "300 K": 1.04, "400 K": 1.14, "500 K": 1.19, "600 K": 1.23}}, "dielectric_response": {"method": "Perturbation theory in r²SCAN+rVV10 by our DFT code, on a shifted 2×2×2 mesh, with the ions' part from the harmonic modes at Γ. One soft mode can dominate that part in a cell.", "known_error": "These weren't themselves checked against measurements. In 356 oxide cells both constants were a median 2% above those of a method in VASP, whose static constant erred by about 25% against measured oxides. That one was 1.6 to 1.8 times too high for five of nine films with much La or Zr, and only 0.4 to 0.6 of the four highest measured constants, those of Nb₂O₅, SrTa₂O₆, LaLuO₃ and a bismuth borate.", "electronic_dielectric_constant": 5.08, "static_dielectric_constant": 25.8, "mean_born_charges_e": {"La": 4.14, "Nb": 6.53, "O": -2.57, "Si": 4.24, "Ti": 5.18}}, "run_times": ["r²SCAN+rVV10 relaxation, perturbation theory with a field and Allen–Feldman sums in our DFT code (102 atoms): 594 s on 16 vCPUs (AMD EPYC)."]}